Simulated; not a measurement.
{"formula": "CuCdAlTe3", "space_group": "Cm", "property": "point defect", "of": {"defect": "Si on Al's site"}, "method": {"name": "HSE06 supercell at one k-point, with the atoms held where r²SCAN+rVV10 left them after a search in PBEsol, and corrected for its size", "program": "VASP 6.6.1, with our DFT code for the band gap and the permittivities, our DFT code for the step to the valence-band top, and pydefect 0.10.1 for the correction", "known_error": "Twenty donors' levels were 0.13 eV from measured ones on average, but the eight deeper than 0.1 eV were 0.3 off and the worst 1.2. Any check of this hybrid's levels against measurement, here or in the notes, used r²SCAN's step from the supercell's highest filled level to the valence-band top. None was repeated with the hybrid's own step, which is used here. That step is calculated in our DFT code, and is taken to be the same in VASP."}, "notes": ["Charges from +1 to −3 were calculated, in a supercell of 48 atoms whose images lie 10.7 Å apart. There, at one mean-value k-point, away from Γ, VASP relaxed 21 defect structures with PBEsol, and then, with r²SCAN+rVV10, the best at each charge that the defect held. A relaxation stops, often at its first step in the second functional, once it is predicted to gain under 4 meV more in the first or 8 meV in the second, and that gain is counted. One that runs out of steps may have up to 50 meV left. The size correction (after Kumagai and Oba) uses a static permittivity of 10.5 to 10.7 by axis.", "Only the nearest neighbours are listed, so longer bonds may be left out.", "The remaining notes are on the crystal's structure and ground state.", "r²SCAN+rVV10 puts Cu's and Ag's filled d levels too high, so such a compound's gap is typically 0.6 to 1.1 eV too narrow, and can close."], "caution": "Some of these results are doubtful; see the notes after them.", "values": {"host_band_gap_eV": 1.51, "stable_charges": [1, 0, -1], "transition_levels": [{"charges": "+1/0", "above_valence_band_eV": 0.96, "below_conduction_band_eV": 0.55}, {"charges": "0/-1", "above_valence_band_eV": 0.98, "below_conduction_band_eV": 0.53}]}, "structure": {"cell": {"a": 14.451, "b": 4.342, "c": 6.21, "beta": 115.33}, "sites": [["Cu", "2a", 0, 0, 0], ["Cd", "2a", 0.3326, 0, 0.3168], ["Al", "2a", 0.6598, 0, 0.6341], ["Te", "2a", 0.1513, 0, 0.8802], ["Te", "2a", 0.5046, 0, 0.2199], ["Te", "2a", 0.8347, 0, 0.606]], "relaxed_in": "r²SCAN+rVV10", "starting_structure": "a calculated one, made by putting other elements into a structure from the Materials Project or the Crystallography Open Database and relaxing it with the learned potential PET-OMat"}, "ground_state": {"method": "r²SCAN+rVV10", "program": "our DFT code", "energy_above_hull_meV_per_atom": 16, "magnetic_order": "none"}, "notes_on_the_results": {"notes": ["VASP then ran HSE06 on three of the defect's structures and on the perfect cell, with the atoms held. Those are the states that were stable in r²SCAN or might become so, and the hybrid hasn't tested any other charge. The valence-band top is the perfect cell's highest level, moved by HSE06's own step from its k-point to the true top, and the gap of 1.5 eV is HSE06's by our DFT code. These values leave out spin–orbit coupling, which narrows the ground state's gap by 0.10 eV. The step from the perfect cell's highest filled level to the valence-band top is 0.51 eV, by two HSE06 runs in our DFT code on r²SCAN+rVV10's structures: the perfect supercell at its one k-point, and the crystal's own cell on a k-mesh. Having only one k-point shifts that level, usually downwards through the exact exchange, and counting the step from it cancels that error.", "As the Fermi level rises through the gap, the defect's charge goes from +1 to 0, then −1. (+1/0) lies 0.96 eV above the valence-band top and 0.55 eV below the conduction-band bottom. (0/−1) lies 0.98 eV above the valence-band top and 0.53 eV below the conduction-band bottom.", "Counting from the valence-band top, the study from r²SCAN+rVV10's energies, in the same gap, has (+1/−1) at 0.94 eV.", "At a charge of +1, it has 4 Te at 2.54 to 2.63 Å, where Al had 4 Te at 2.59 to 2.69 Å. At a charge of 0, with one unpaired electron and 63% of the atoms' spin on one Si and two Te, it has 4 Te at 2.60 to 2.77 Å, where Al had 4 Te at 2.59 to 2.69 Å. At a charge of −1, it has 3 Te at 2.59 to 2.77 Å, 1 Cu at 2.65 Å and 1 Al at 2.89 Å, where Al had 4 Te at 2.59 to 2.69 Å (of which 1 Te is now 4.41 Å away), and lies 1.8 Å off the site.", "At a charge of −3 at least one starting structure didn't settle, or rearranged the whole cell, and is left out.", "The charge 0 is stable by only 0.01 eV, which is within this method's error, so it may not be stable at all."]}, "run_times": {"this_property": ["Our DFT code, r²SCAN single point, 2 runs (6 atoms): 11 s (48 k-points) and 22 s (243 k-points) on 4 vCPUs (AMD EPYC).", "Our DFT code, r²SCAN single point with band energies, 3 runs (6 atoms): from 10 s (48 k-points, bands at 5 k-points) to 23 s (48 k-points, bands at 110 k-points) on 4 vCPUs (AMD EPYC), summing to 46 s.", "Our DFT code, HSE06 single point with band energies (6 atoms, 72 k-points, bands at 1 k-point): 59 s on 16 vCPUs (AMD EPYC).", "Our DFT code, r²SCAN DFPT Γ-point phonons, permittivity and Born charges with their ground state (6 atoms, 135 k-points, further k-points of its own for the field's response): 52 s on 16 vCPUs (AMD EPYC).", "pydefect, finite-size charge corrections, 29 runs: 2 to 3 s each on 4 vCPUs, summing to 69 s.", "Our DFT code, HSE06 single point of the perfect supercell for the step to the valence-band top (48 atoms, 1 k-point): 47 s on 16 vCPUs (Intel Xeon).", "Our DFT code, HSE06 single point with band edges for the step to the valence-band top (6 atoms, 120 k-points): 40 s on 16 vCPUs (Intel Xeon).", "Its runs, timed or not, include those on the perfect crystal, and the semilocal search for the defect's structures."]}}